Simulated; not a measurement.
{"formula": "GdGaO3", "space_group": "R-3c", "property": "band gap and magnetic moments under pressure", "method": {"name": "r²SCAN, from cells of slightly less and more volume with the shape and atoms relaxed, at 0 K", "program": "dft", "known_error": "In our tests of r²SCAN on nine mostly stiff crystals without moments, the gap's dE/d ln V was on average 1.0 eV from the measured one and its dE/dP 7 meV per GPa, though a soft crystal's error per GPa can be many times that, and those tests say nothing of a magnet's slopes."}, "notes": ["The remaining notes are on the crystal's structure and ground state.", "The gap in r²SCAN is typically 20 to 30% too narrow, by our tests.", "r²SCAN can choose the wrong magnetic order, or give one to a crystal that really has none."], "caution": "Some of these results are doubtful; see the notes after them.", "structure": {"cell": {"a": 5.455, "c": 12.976}, "sites": [["Gd", "6a", 0, 0, 0.25], ["Ga", "6b", 0, 0, 0], ["O", "18e", 0.4154, 0, 0.25]], "relaxed_in": "r²SCAN", "starting_structure": "a calculated one from the Alexandria database"}, "values": {"gap_slope_with_pressure_meV_per_GPa": 13.2, "gap_slope_with_log_volume_eV": -2.57, "least_direct_gap_slope_with_log_volume_eV": -2.57, "log_moment_slope_with_log_volume": 0.01, "hydrostatic_bulk_modulus_GPa": 195}, "ground_state": {"method": "r²SCAN", "program": "dft", "energy_above_hull_meV_per_atom": 63, "band_gap_eV": 4.54, "magnetic_order": "antiferromagnetic"}, "notes_on_the_results": {"notes": ["With 2% less and more volume (steps of 0.02 in ln V), and the shape and atoms relaxed, in the same magnetic order, the pressure changes by +4.08 and −3.73 GPa, which is a bulk modulus of 195 GPa. Each 1% of volume changes a by 0.29% and c by 0.42%.", "The r²SCAN gap changes by +50 meV when squeezed and by −53 meV when stretched, so dE/d ln V is −2.57 eV and dE/dP is 13.2 meV per GPa.", "The least direct gap changes by +50 meV when squeezed and by −53 meV when stretched, so its dE/d ln V is −2.57 eV and its dE/dP is 13.2 meV per GPa.", "The integral of the spin density's size, which is 1.41 μB per atom, changes by −0.03% when squeezed and by +0.02% when stretched, so d ln m/d ln V is 0.01.", "Its elastic constants didn't settle whether the structure is mechanically stable, and these results are for it with its symmetry kept.", "The remaining notes are on the crystal's structure and ground state.", "Another structure of this formula, one from the Materials Project in space group Pnma, lies 38 meV per atom below the crystal."]}, "run_times": {"this_property": ["r²SCAN relaxation in a fixed cell, 5 runs (10 atoms, 7×7×7 k-mesh, spin-polarised): from 15 s (1 step) to 28 s (3 steps) on 16 vCPUs (Intel Xeon), summing to 1.8 min.", "r²SCAN single point with band energies, 3 runs (10 atoms, 7×7×7 k-mesh, spin-polarised): from 33 s to 34 s (both of those: bands at 41 k-points) on 4 vCPUs (Intel Xeon), summing to 1.7 min.", "Together these used 36 vCPU-minutes."]}}